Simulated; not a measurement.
{"subject": "A step of wet etching: the Si–N bond of Si(OH)₃–NHSiH₃, attacked in water by HF, with 3 further water molecules", "context": "The cluster is a free molecule that stands for one site of silicon nitride, with no lattice to hold it. The etchant is met in dilute HF. Clusters and etchants are crossed systematically, so this needn't be a workable etch, and one step's rate isn't a film's etch rate.", "cluster_smiles": "O[Si:1](O)(O)[NH:2][SiH3]", "etchant_smiles": "[FH:3]", "numbered_atoms": "1 is the centre, 2 leaves it, and 3 or an atom like it attacks. Protons on N, O, S and halogens are free to move, so the names are of the starting forms.", "total_charge": 0, "method": {"search": "A learned potential (OrbMol-v2), with a correction for the solvent that we fitted to DFT, searched at random for the complexes, intermediates and saddles, with protons passing directly or by way of the other molecules. It kept only paths on which the named etchant breaks the named bond, though a water may bind the centre too, and which leave the cluster's other bonds whole. So an attack by another of the molecules, on another bond or on a capping group may be faster. Most of that search ran on a quicker network that we taught to copy the potential, which then refined the lowest. All structures are closed shells, so no path by way of radicals, or of the solid's own electrons and holes, was searched.", "structures_and_vibrations": "B3LYP-D4 in PySCF, in a C-PCM continuum of water with SMD's radii (but at least 2 Å for metals), then converged the lowest candidates, followed each saddle downhill to both its ends by relaxations in short steps, and gave the vibrations, by differences of its forces. Its basis is def2-SVP on H to F, and def2-TZVP on heavier atoms without the main groups' f functions, with diffuse functions on N, chalcogens and halogens. Every structure, vibration and energy here is from DFT or beyond. ", "energies": "Final energies are single points by PySCF, in the def2-TZVPD basis with density fitting, in SMD's continuum of water at 25 °C, with SMD18's radii for Br and I and at least 2 Å for each metal. Elements past Kr have def2's scalar-relativistic core potentials, and there is no other relativity, no spin–orbit coupling and no counterpoise correction. The second continuum is C-PCM, with 1.2 times the van der Waals radii (1.32 Å for H, and at least 2.4 Å for metals) and no surface tensions. The values in a vacuum are on the same structures. There most ions with two or more negative charges don't bind their last electrons, which only the basis holds in. CCSD(T) is a composite estimate of its basis limit in a vacuum, with ωB97M-V's solvation energy added: Hartree–Fock in quadruple zeta, MP2's correlation extrapolated from triple and quadruple zeta (both by PySCF), and Psi4's DLPNO-CCSD(T) less its local MP2 in triple zeta, with its normal cut-offs, but for a tight one on pairs and looser ones on triples. The bases are jun-cc-pV(n+d)Z for H, B to F and Al to Cl, cc-pwCVnZ for the d block, and aug-cc-pwCVnZ less its highest diffuse shell for the heavier p block, with core potentials from Cu on. The d block's outer cores and the heavier p block's d shells are correlated, and other cores are frozen. On 14 small reactions of ours, the local approximation was 0.014 eV (0.6% of their mean size) from canonical CCSD(T) on average, and at most 0.04 eV (3%), and bound every complex a little too weakly.", "charges_and_bond_orders": "Charges, Wiberg's bond orders (both in intrinsic atomic orbitals) and frontier levels are ωB97M-V's in SMD. Atoms are numbered by their lines in that point's own structure, and angles are in degrees.", "free_energies": "A free energy adds to each method's energy the zero-point and thermal terms of a rigid rotor and harmonic oscillator, with Grimme's free-rotor entropy for soft modes, at 1 mol/L. Each state is the lowest arrangement that was found for it, with no symmetry number or entropy of conformers, so values are for one bond. Changes of conformer and of hydrogen bonds, the moves of protons away from an intermediate's centre or within the reactants' and products' complexes, and a metal's uptake of water are all taken to be fast.", "barriers_and_rates": "The barrier is the largest rise in free energy along the path, from the separate reactants, their complex, or any intermediate that is reached before that rise's top. B3LYP-D4, with estimated thermal terms, judges which minima off the path are so reached. But where such a minimum seemed deep enough to raise the barrier, and its way in lay within about 30 kJ/mol of that top, ωB97M-V at 25 °C settles it for all methods. Every method's barrier is along the path that is lowest by ωB97M-V, which needn't be its own lowest. Rates are Eyring's, with no tunnelling or recrossing. The continuum is that of pure water at 25 °C at every temperature, which is a rough stand-in for a hot or concentrated bath, and its own entropy is counted in the energy. Bringing molecules together costs a gas's entropy here, so a barrier from the separate reactants probably grows too fast with temperature, by roughly 15 kJ/mol in 100 K, and these rates give no reliable activation energy."}, "known_errors": "These calculations missed their check against measurements, in every method. On 31 measured rates of molecules in water, ωB97M-V's barriers are 13 kJ/mol (17%) off on average, which is over a hundredfold in rate. It orders 49 of 53 clearly different pairs of molecules' rates rightly, but its differences are about as far off as the measured ones are large. Against 19 etch rates of Si, Ge and their compounds, each taken as one site's barrier, it's 27 kJ/mol (30%) off, and orders only 16 of 21 clear pairs rightly, so it doesn't predict selectivities. Its 22 activation energies are 30 kJ/mol (51%) too low on average. No molecule tested an oxidation, fluoride's attack on Si, or any bond of Si or Ge but Si–O, and nothing tested HfO₂, ZrO₂, a low-k film or any III–V compound but AlN. For Si–N bonds, ωB97M-V's barriers are 38 kJ/mol (40%) too low on average against six etch rates of silicon nitride, and they wrongly make it faster than silica in dilute HF. In our own tests, three new searches in place of the one, with an earlier and less thorough way of following them up, moved 102 barriers by 4 kJ/mol (6%) on average, 13 of them by over 10, and by at most 26. Converging and vibrating the structures again in a triple-zeta basis on every atom moved 21 smaller cases' barriers by 1.2 kJ/mol (1.4%) on average, and by at most 4. The forces leave out the grid's response. Adding it, on a finer grid, moved 34 structures' free energies by 0.3 kJ/mol on average (0.4% of a typical barrier), and by at most 3.", "separate_reactants": {"about": "The zero of every level is the cluster alone at 1 mol/L, and the etchant together with its waters at 1 mol/L, each in the continuum.", "cluster": {"centre": "Si2", "centre's_charge": 1.91, "centre's_neighbours": [{"atoms": "Si2–N5", "group": "NH(Si), which leaves", "length_ang": 1.702, "bond_order": 0.78, "charge": -1.22, "hydrogen_bonds_accepted": 0}, {"atoms": "Si2–O1", "group": "OH", "length_ang": 1.643, "bond_order": 0.74, "charge": -0.91, "hydrogen_bonds_accepted": 0, "angle_from_the_leaving_atom": 114}, {"atoms": "Si2–O3", "group": "OH", "length_ang": 1.643, "bond_order": 0.74, "charge": -0.91, "hydrogen_bonds_accepted": 0, "angle_from_the_leaving_atom": 103}, {"atoms": "Si2–O4", "group": "OH", "length_ang": 1.643, "bond_order": 0.74, "charge": -0.91, "hydrogen_bonds_accepted": 0, "angle_from_the_leaving_atom": 115}], "highest_filled_eV": -9.897, "lowest_empty_eV": 0.642}, "etchant_with_its_waters": {"molecules": "HF + 3 H₂O", "highest_filled_eV": -11.694}}, "mechanism": "associative: the centre takes a new group, and the bond breaks afterwards", "lowest_path_found": [{"point": "the reactants' complex", "molecules": "Si₂H₇NO₃ + HF + 3 H₂O", "free_energy_at_25_C_kJ_per_mol": {"ωB97M-V": 20.1, "PBE0-D3(BJ)": 13.9, "r²SCAN-D4": 13.1, "LC-ωPBE-D3(BJ)": 19.7, "CCSD(T)": 23.5, "ωB97M-V in C-PCM": 19.5}, "energy_without_thermal_terms_by_ωB97M-V_kJ_per_mol": -32.7, "centre": "Si2", "centre's_charge": 1.9, "centre's_neighbours": [{"atoms": "Si2–N5", "group": "NH(Si), which leaves", "length_ang": 1.704, "bond_order": 0.78, "charge": -1.21, "hydrogen_bonds_accepted": 0}, {"atoms": "Si2–O1", "group": "OH", "length_ang": 1.663, "bond_order": 0.69, "charge": -0.88, "hydrogen_bonds_accepted": 1, "angle_from_the_leaving_atom": 112}, {"atoms": "Si2–O3", "group": "OH", "length_ang": 1.633, "bond_order": 0.76, "charge": -0.93, "hydrogen_bonds_accepted": 0, "angle_from_the_leaving_atom": 105}, {"atoms": "Si2–O4", "group": "OH", "length_ang": 1.63, "bond_order": 0.77, "charge": -0.93, "hydrogen_bonds_accepted": 0, "angle_from_the_leaving_atom": 110}]}, {"point": "saddle 1", "what": "Between the two ends of its descents, Si2–F7 forms.", "unstable_mode_per_cm": "119i", "that_mode_mostly_changes": ["Si2–F7"], "free_energy_at_25_C_kJ_per_mol": {"ωB97M-V": 46.3, "PBE0-D3(BJ)": 49.4, "r²SCAN-D4": 39.7, "LC-ωPBE-D3(BJ)": 49.3, "CCSD(T)": 53.7, "ωB97M-V in C-PCM": 48.4}, "energy_without_thermal_terms_by_ωB97M-V_kJ_per_mol": -22.6, "centre": "Si2", "centre's_charge": 1.88, "centre's_neighbours": [{"atoms": "Si2–N5", "group": "NH₂(Si), which leaves", "length_ang": 1.872, "bond_order": 0.51, "charge": -0.94, "hydrogen_bonds_accepted": 0}, {"atoms": "Si2–O1", "group": "OH", "length_ang": 1.623, "bond_order": 0.78, "charge": -0.92, "hydrogen_bonds_accepted": 0, "angle_from_the_leaving_atom": 96}, {"atoms": "Si2–O3", "group": "OH", "length_ang": 1.623, "bond_order": 0.79, "charge": -0.92, "hydrogen_bonds_accepted": 0, "angle_from_the_leaving_atom": 96}, {"atoms": "Si2–O4", "group": "OH", "length_ang": 1.622, "bond_order": 0.8, "charge": -0.92, "hydrogen_bonds_accepted": 0, "angle_from_the_leaving_atom": 97}, {"atoms": "Si2–F7", "group": "F", "length_ang": 2.445, "bond_order": 0.15, "charge": -0.65, "hydrogen_bonds_accepted": 3, "angle_from_the_leaving_atom": 179}]}, {"point": "intermediate 1", "what": "an adduct", "molecules": "Si₂H₈NO₃F + 3 H₂O", "free_energy_at_25_C_kJ_per_mol": {"ωB97M-V": -13.7, "PBE0-D3(BJ)": -7.9, "r²SCAN-D4": -12.2, "LC-ωPBE-D3(BJ)": -11.3, "CCSD(T)": -13.3, "ωB97M-V in C-PCM": -11.1}, "energy_without_thermal_terms_by_ωB97M-V_kJ_per_mol": -84.1, "centre": "Si2", "centre's_charge": 1.91, "centre's_neighbours": [{"atoms": "Si2–N5", "group": "NH₂(Si), which leaves", "length_ang": 1.958, "bond_order": 0.42, "charge": -0.94, "hydrogen_bonds_accepted": 0}, {"atoms": "Si2–O1", "group": "OH", "length_ang": 1.675, "bond_order": 0.69, "charge": -0.88, "hydrogen_bonds_accepted": 1, "angle_from_the_leaving_atom": 88}, {"atoms": "Si2–O3", "group": "OH", "length_ang": 1.665, "bond_order": 0.71, "charge": -0.92, "hydrogen_bonds_accepted": 0, "angle_from_the_leaving_atom": 87}, {"atoms": "Si2–O4", "group": "OH", "length_ang": 1.676, "bond_order": 0.68, "charge": -0.88, "hydrogen_bonds_accepted": 1, "angle_from_the_leaving_atom": 86}, {"atoms": "Si2–F7", "group": "F", "length_ang": 1.707, "bond_order": 0.52, "charge": -0.64, "hydrogen_bonds_accepted": 0, "angle_from_the_leaving_atom": 179}]}, {"point": "saddle 2", "what": "Between the two ends of its descents, Si2–N5 breaks.", "unstable_mode_per_cm": "158i", "that_mode_mostly_changes": ["Si2–N5"], "free_energy_at_25_C_kJ_per_mol": {"ωB97M-V": -5.7, "PBE0-D3(BJ)": 3.5, "r²SCAN-D4": -4.8, "LC-ωPBE-D3(BJ)": 2.3, "CCSD(T)": -3.1, "ωB97M-V in C-PCM": -3.0}, "energy_without_thermal_terms_by_ωB97M-V_kJ_per_mol": -70.0, "centre": "Si2", "centre's_charge": 1.93, "centre's_neighbours": [{"atoms": "Si2–N5", "group": "NH₂(Si), which leaves", "length_ang": 2.403, "bond_order": 0.21, "charge": -0.97, "hydrogen_bonds_accepted": 0}, {"atoms": "Si2–O1", "group": "OH", "length_ang": 1.666, "bond_order": 0.69, "charge": -0.88, "hydrogen_bonds_accepted": 1, "angle_from_the_leaving_atom": 79}, {"atoms": "Si2–O3", "group": "OH", "length_ang": 1.632, "bond_order": 0.78, "charge": -0.93, "hydrogen_bonds_accepted": 0, "angle_from_the_leaving_atom": 85}, {"atoms": "Si2–O4", "group": "OH", "length_ang": 1.633, "bond_order": 0.77, "charge": -0.94, "hydrogen_bonds_accepted": 0, "angle_from_the_leaving_atom": 85}, {"atoms": "Si2–F7", "group": "F", "length_ang": 1.658, "bond_order": 0.55, "charge": -0.63, "hydrogen_bonds_accepted": 0, "angle_from_the_leaving_atom": 176}]}, {"point": "the products' complex", "molecules": "SiH₃O₃F + SiH₅N + 3 H₂O", "free_energy_at_25_C_kJ_per_mol": {"ωB97M-V": -36.4, "PBE0-D3(BJ)": -39.9, "r²SCAN-D4": -43.9, "LC-ωPBE-D3(BJ)": -32.6, "CCSD(T)": -38.4, "ωB97M-V in C-PCM": -36.6}, "energy_without_thermal_terms_by_ωB97M-V_kJ_per_mol": -89.7, "centre": "Si2", "centre's_charge": 1.99, "centre's_neighbours": [{"atoms": "Si2–N5", "group": "NH₂(Si), which leaves", "length_ang": 3.627, "bond_order": 0, "charge": -0.99, "hydrogen_bonds_accepted": 1}, {"atoms": "Si2–O1", "group": "OH", "length_ang": 1.62, "bond_order": 0.79, "charge": -0.95, "hydrogen_bonds_accepted": 0}, {"atoms": "Si2–O3", "group": "OH", "length_ang": 1.628, "bond_order": 0.76, "charge": -0.93, "hydrogen_bonds_accepted": 1}, {"atoms": "Si2–O4", "group": "OH", "length_ang": 1.621, "bond_order": 0.78, "charge": -0.94, "hydrogen_bonds_accepted": 0}, {"atoms": "Si2–F7", "group": "F", "length_ang": 1.612, "bond_order": 0.61, "charge": -0.59, "hydrogen_bonds_accepted": 0}], "imaginary_modes_counted_as_real_per_cm": ["4i"]}], "barrier": {"at_25_C_kJ_per_mol": {"ωB97M-V": 46.3, "PBE0-D3(BJ)": 49.4, "r²SCAN-D4": 39.7, "LC-ωPBE-D3(BJ)": 49.3, "CCSD(T)": 53.7, "ωB97M-V in C-PCM": 48.4}, "range_over_the_methods_kJ_per_mol": 14.0, "that_range_as_percent_of_ωB97M-V's_barrier": 30, "by_ωB97M-V_it_runs": "from the separate reactants to saddle 1", "its_parts_by_ωB97M-V_kJ_per_mol": {"energy_in_a_vacuum": -19.7, "the_continuum": -3.0, "zero_point_energy": 16.6, "thermal_enthalpy": -2.4, "minus_T_times_entropy": 54.7}, "the_same_rise_by_the_structures'_B3LYP-D4_kJ_per_mol": 47.9}, "rates": [{"celsius": 25, "barrier_by_ωB97M-V_kJ_per_mol": 46.3, "log10_of_the_rate_per_second_with_1_mol_per_L_of_etchant": {"ωB97M-V": 4.7, "PBE0-D3(BJ)": 4.1, "r²SCAN-D4": 5.8, "LC-ωPBE-D3(BJ)": 4.2, "CCSD(T)": 3.4, "ωB97M-V in C-PCM": 4.3}, "log10_of_the_dilute_rate_constant_from_the_separate_reactants_by_ωB97M-V_L_per_mol_s": 4.7}, {"celsius": 80, "barrier_by_ωB97M-V_kJ_per_mol": 56.9, "log10_of_the_rate_per_second_with_1_mol_per_L_of_etchant": {"ωB97M-V": 4.4, "PBE0-D3(BJ)": 4.0, "r²SCAN-D4": 5.4, "LC-ωPBE-D3(BJ)": 4.0, "CCSD(T)": 3.4, "ωB97M-V in C-PCM": 4.1}}], "net_reaction": {"about": "That bond's reaction with the neutral reagent, between separate molecules in the continuum with no explicit water, each at 1 mol/L but for water, which is pure. Against eight measured equilibria, ωB97M-V's net reactions are 28 kJ/mol (109%) too favourable for the four in which HF replaces a borate's OH, and 6 (47%) off on average for the rest. Against the NBS tables (Wagman et al., J. Phys. Chem. Ref. Data 11, Suppl. 2, 1982), ωB97M-V in SMD hydrates a lone HF 14 kJ/mol (43%) too weakly, and a water 4 kJ/mol (16%) too strongly, which by itself makes the side with HF too high.", "smiles": "F + O[Si](O)(O)N[SiH3] >> N[SiH3] + O[Si](O)(O)F", "free_energy_at_25_C_kJ_per_mol": {"ωB97M-V": -71.6, "PBE0-D3(BJ)": -68.0, "r²SCAN-D4": -76.7, "LC-ωPBE-D3(BJ)": -66.6, "CCSD(T)": -71.5, "ωB97M-V in C-PCM": -73.3}, "energy_without_thermal_terms_by_ωB97M-V_kJ_per_mol": -62.4}, "other_saddles_or_held_points": {"about": "These are the structures' own B3LYP-D4 energies, with no thermal terms, above the reactants' complex. None is on the paths above.", "list": [{"between": ["intermediate 1", "an adduct"], "is_a_saddle": true, "energy_kJ_per_mol": 25.5, "changing_bonds_ang": ["N–H 1.40", "O–H 1.15"]}, {"between": ["the reactants' complex", "an adduct"], "is_a_saddle": true, "energy_kJ_per_mol": 43.6, "changing_bonds_ang": ["Si–F 2.10", "F–H 1.42", "O–H 1.04"]}]}, "starts_in_the_search": 9557, "series": ["Si–NHSiH₃, with NH₂ or OH on the centre, in which what changes is the number of OH groups on the centre", "Si–NHSiH₃, with OH or F on the centre, in which what changes is the number of F groups on the centre", "Si(OH)–NHSiH₃, with OH or NHSiH₃ on the centre, in which what changes is the number of NHSiH₃ groups on the centre", "Si(OH)₃ bound to N, in which what changes is the group that leaves", "Si(OH)₃ bound to SiH₃ through a bridge, in which what changes is the bridge", "Si(OH)₃–NHSiH₃ with each etchant"], "structures_ang": {"the separate cluster": ["O 0.000 -0.064 -2.437", "Si -0.489 0.270 -0.905", "O 0.130 1.678 -0.326", "O -2.114 0.338 -1.137", "N 0.019 -0.865 0.258", "Si 0.918 -0.615 1.723", "H 0.947 -0.204 -2.588", "H -0.049 2.507 -0.793", "H -2.675 0.465 -0.358", "H -0.240 -1.836 0.075", "H 2.266 -0.049 1.460", "H 1.068 -1.937 2.377", "H 0.219 0.311 2.650"], "the reactants' complex": ["O 1.388 0.251 -0.946", "Si -0.232 -0.115 -1.039", "O -0.563 -1.490 -0.222", "O -0.985 1.211 -0.462", "N -0.735 -0.426 -2.638", "Si -1.362 -1.891 -3.322", "F 0.563 -1.859 2.153", "O 2.682 1.363 1.206", "O -1.260 1.721 2.216", "O 0.960 0.328 2.954", "H 2.007 -0.379 -1.347", "H -0.142 -1.657 0.656", "H -1.044 1.393 0.506", "H -0.680 0.361 -3.286", "H -1.580 -1.645 -4.769", "H -0.418 -3.025 -3.159", "H -2.651 -2.298 -2.705", "H 2.240 1.038 0.385", "H 1.646 0.745 2.354", "H 2.638 2.330 1.155", "H -1.246 2.666 2.439", "H -2.108 1.392 2.559", "H 0.132 0.845 2.780", "H 0.752 -0.858 2.533"], "saddle 1": ["O -0.656 -1.329 0.095", "Si 0.529 -0.249 0.343", "O 1.164 0.521 -0.937", "O 0.700 0.406 1.817", "N 1.899 -1.513 0.505", "Si 1.890 -2.938 -0.652", "F -1.271 1.389 0.106", "O -0.958 2.466 2.426", "O -3.158 -0.337 -0.208", "O -0.289 2.572 -1.963", "H -1.598 -1.055 -0.047", "H 0.688 1.264 -1.387", "H 0.151 1.177 2.110", "H 2.798 -1.016 0.431", "H 1.510 -2.414 -1.974", "H 3.267 -3.469 -0.644", "H 0.924 -3.906 -0.108", "H -1.229 2.242 1.498", "H -0.534 3.336 2.370", "H 1.894 -1.875 1.470", "H -2.608 0.487 -0.140", "H -3.482 -0.357 -1.122", "H -0.770 2.342 -2.773", "H -0.860 2.255 -1.216"], "intermediate 1": ["O 1.491 1.085 0.605", "Si 1.382 -0.580 0.761", "O 1.171 -1.240 2.275", "O 1.228 -1.526 -0.613", "N -0.564 -0.384 0.691", "Si -1.548 -1.882 0.458", "F 3.079 -0.769 0.802", "O 0.106 -0.263 -2.909", "O -0.165 3.207 0.061", "O -1.580 1.444 -1.453", "H 2.399 1.423 0.612", "H 1.992 -1.521 2.706", "H -2.542 1.532 -1.396", "H -0.852 0.090 1.555", "H -1.723 -2.072 -0.994", "H -0.861 -3.025 1.085", "H -2.855 -1.646 1.110", "H 2.055 -1.924 -0.926", "H 0.511 -0.743 -2.158", "H -0.523 0.350 -2.475", "H 0.427 2.467 0.338", "H -0.600 3.503 0.875", "H -0.829 0.273 -0.067", "H -1.199 2.201 -0.943"], "saddle 2": ["O -1.653 0.859 0.059", "Si -0.317 1.512 -0.692", "O 0.802 2.312 0.187", "O 0.123 0.861 -2.123", "N 0.640 -0.469 0.274", "Si 0.224 -0.770 1.963", "F -1.052 2.881 -1.274", "O 2.814 1.166 1.642", "O -0.380 -1.780 -2.538", "O -2.519 -1.641 -0.834", "H -2.437 1.431 0.041", "H 0.341 -1.239 -0.330", "H 0.010 -0.109 -2.287", "H 1.647 -0.367 0.129", "H 1.254 -1.600 2.636", "H 0.096 0.512 2.688", "H -1.065 -1.497 1.980", "H -2.448 -2.268 -0.098", "H 2.841 1.556 2.530", "H 1.514 1.853 0.689", "H -1.208 -1.847 -1.999", "H -0.652 -1.951 -3.453", "H -2.257 -0.773 -0.449", "H 3.682 1.368 1.259"], "the products' complex": ["O -1.487 -0.055 -1.728", "Si -0.100 0.731 -2.015", "O 0.519 1.429 -0.681", "O 0.935 -0.230 -2.811", "N 1.553 -0.366 1.021", "Si 0.329 -0.898 2.153", "F -0.381 1.952 -3.030", "O -3.002 0.715 0.329", "O 1.790 -2.338 -1.358", "O -1.256 2.690 1.066", "H -2.070 0.223 -0.965", "H 1.851 -1.086 0.351", "H 1.262 -1.041 -2.341", "H 2.391 0.040 1.445", "H -0.085 0.275 2.959", "H -0.813 -1.405 1.357", "H 0.788 -1.972 3.073", "H -0.556 2.337 0.471", "H -2.441 1.437 0.709", "H 0.942 0.791 -0.002", "H 1.130 -3.047 -1.294", "H 2.598 -2.776 -1.669", "H -0.901 2.580 1.961", "H -2.998 0.015 1.000"]}, "run_times": ["search by a learned potential (OrbMol-v2) plus a model of solvation (24 atoms): 691 s on 32 vCPUs (AMD EPYC).", "convergence of saddles, with the descents to their ends, by B3LYP-D4 in C-PCM water, in PySCF, 4 runs (24 atoms): 430 to 815 s each on 8 vCPUs (AMD EPYC).", "relaxation of the lowest candidates by B3LYP-D4 in C-PCM water, in PySCF, 3 runs (24 atoms): 334 to 393 s each on 8 vCPUs (AMD EPYC).", "vibrations by B3LYP-D4 in C-PCM water, in PySCF, 5 runs (24 atoms): 453 to 741 s each on 16 vCPUs (AMD EPYC, Intel Xeon).", "search by a learned potential (OrbMol-v2) plus a model of solvation, 2 runs (11 to 13 atoms): 157 to 238 s each on 16 vCPUs (AMD EPYC).", "relaxation of the lowest candidates by B3LYP-D4 in C-PCM water, in PySCF, 5 runs (2 to 13 atoms): 12 to 172 s each on 4 vCPUs (AMD EPYC).", "vibrations by B3LYP-D4 in C-PCM water, in PySCF, 5 runs (2 to 13 atoms): 7 to 272 s each on 4 vCPUs (AMD EPYC).", "search by a learned potential (OrbMol-v2) plus a model of solvation, 3 runs (2 to 8 atoms): 11 to 142 s each on 4 vCPUs (AMD EPYC).", "def2-TZVPD single points in PySCF, in four functionals in SMD water, and in ωB97M-V also in C-PCM and a vacuum, 10 runs (2 to 24 atoms): 11 to 649 s each on 4 vCPUs (AMD EPYC)."]}